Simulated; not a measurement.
{"what": "The passage of one Pt atom through monolayer h-BN with a single B vacancy whose 3 rim atoms are replaced by O.", "series": ["Metals through monolayer h-BN with a single B vacancy whose 3 rim atoms are replaced by O (the metal changes)", "Pt through openings in monolayer h-BN (the opening changes)"], "method": "Plane-wave PAW DFT in our DFT code, with a smooth cutoff about 570 eV, Gaussian smearing of 0.01 eV, a dipole correction and a search for lower electronic states at each minimum and top. Structures, and every value that names no other method, are from r²SCAN+rVV10 on Γ alone, at its own lattice constant. The values of HSE06+rVV10, rev-vdW-DF2, RPBE are single points at those structures, and not their own minima or saddles. HSE06's rVV10 has our DFT code's own fitted damping. RPBE has no dispersion. The periodic cell is neutral, with one guest, and the sheet free-standing, with no substrate, metal film or field. Energies are static, with no zero-point or thermal terms, and with collinear spin and no spin–orbit coupling.", "search": "The learned potential PET-MAD-S 1.6 proposed the structures: it dropped the atom on up to ten spots of each face (or of one, where they're alike) and put it at 16 random places in the sheet, all within 2.3 Å of the defect's middle, and relaxed 13 ways through, of which 1 had its minima relaxed in DFT. The minima and tops given here were then relaxed in r²SCAN+rVV10, with every atom free and the cell fixed, the tops by a climbing elastic band. The atom was also dropped into the widest channel in r²SCAN+rVV10 itself. The path is the lowest over all those hops, which may be joined through copies by symmetry. Hops that looked far lower than the highest weren't climbed. No path was tried on which the atom stays behind in place of one of the sheet's, so a lower route may exist.", "lab_check": "The barriers are unchecked, as we found no measured one for a metal's passage through a known opening. Against related measurements, mostly on supported sheets or bulk crystals, r²SCAN+rVV10 missed two of our marks. Taking a top under the free atom's energy plus 0.3 eV as passable, it gave 4 of 5 reported outcomes (3 of them inferred with DFT's help), but not the only one that was blocked, Au at bilayer silica. For K on graphene it gave a binding 46% (0.46 eV) stronger, and a height just over 7% lower, than those on graphite, against marks of 25% and 7%. It met our marks on 6 bond lengths in graphene's holes (1.2% off on average; 4 are EXAFS fits of N-doped carbon powders) and on adatoms' sites and magnetism (5 of 6 right, but not Co's site).", "known_errors": "The search can miss a lower path or minimum. A second one, with other random starts and twice the effort, moved 5 of 58 random cases' barriers by over 0.1 eV: one down by 0.4 eV (53%), and four up by 8 to 14%. Another learned potential led DFT to a barrier over 0.1 eV lower in 2 of 27 (by 4 to 5%), and to such a deeper minimum in 1 of 28 (by 7% of its binding). Cells about twice as large moved 10 barriers by 0.05 eV on average (1.5% of their mean, but 45% of the smallest), and their binding energies by up to 7%, though the cases that depend most on the k-mesh weren't among them. In 4 cases VASP, on the same structures, differed by up to 0.02 eV in the barrier (at most 8%) and up to 0.13 eV in the binding energy (29% of that one).", "definitions": "A minimum counts if the guest has pulled none of the sheet's atoms from its place and lies within 3.1 Å of the defect's axis, or else only where no other was found. A landing is the lowest such one that an atom dropped from that side relaxed into, which can lie within the sheet, or at which the proposed paths stopped at over 0.5 Å from the middle on that side, if the way from there has the same top. A barrier is the path's top over that landing, so it leaves out the energy to get away again afterwards. The binding energy is the free atom's and the empty sheet's, less that of the deepest minimum that counts, which needn't lie on the path. A height is over the sheet's middle plane, as that lies about the atom. The solid metal is fcc Pt.", "empty_sheet": {"cell": "O3B35N33", "unstrained_lattice_constant_A": 2.499, "faces_are_alike": true, "widest_straight_channel_radius_to_the_nuclei_A": 1.54, "buckling_A": 0.01, "cell_moment_muB": {"r²SCAN+rVV10": 0.0, "HSE06+rVV10": 0.0, "rev-vdW-DF2": 0.0, "RPBE": 0.0}, "highest_filled_and_lowest_empty_level_from_the_upper_vacuum_eV": {"r²SCAN+rVV10": [-6.14, -0.83], "HSE06+rVV10": [-6.69, -1.02]}, "about": "This is the lowest form that was found from starts near the plain cut. One whose atoms have hopped to other sites could be lower.", "largest_move_as_the_opening_relaxed_A": 0.1}, "free_atom_moment_muB": {"r²SCAN+rVV10": 2.0, "HSE06+rVV10": 2.0, "rev-vdW-DF2": 2.0, "RPBE": 2.0}, "energies": {"barrier_from_above_eV": {"r²SCAN+rVV10": 2.05, "HSE06+rVV10": 2.25, "rev-vdW-DF2": 2.1, "RPBE": 2.22}, "binding_energy_eV": {"r²SCAN+rVV10": 1.77, "HSE06+rVV10": 1.6, "rev-vdW-DF2": 1.83, "RPBE": 1.09}, "top_over_the_free_atom_eV": {"r²SCAN+rVV10": 0.28, "HSE06+rVV10": 0.65, "rev-vdW-DF2": 0.27, "RPBE": 1.13}, "deepest_minimum_over_the_solid_metal_eV": {"r²SCAN+rVV10": 4.34}, "top_over_the_solid_metal_eV": {"r²SCAN+rVV10": 6.39}, "deepest_minimum_over_an_adatom_on_the_perfect_sheet_eV": {"r²SCAN+rVV10": -0.06, "HSE06+rVV10": -0.05, "rev-vdW-DF2": -0.05, "RPBE": -0.06}, "top_over_an_adatom_on_the_perfect_sheet_eV": {"r²SCAN+rVV10": 1.99, "HSE06+rVV10": 2.2, "rev-vdW-DF2": 2.05, "RPBE": 2.16}}, "agreement": {"barrier_from_above": "The 4 functionals span 0.20 eV (10% of r²SCAN+rVV10's value), and agree on the sign.", "binding_energy": "The 4 functionals span 0.74 eV (42% of r²SCAN+rVV10's value), and agree on the sign.", "top_over_the_free_atom": "The 4 functionals span 0.86 eV (307% of r²SCAN+rVV10's value), and agree on the sign."}, "rates": {"about": "log₁₀ of the passages a second of an atom at the upper landing, by Arrhenius's law with an assumed, and not calculated, attempt frequency of 10¹³ per second. It leaves out getting away on the far side, and the atom's leaving by easier ways.", "at_100_C": {"r²SCAN+rVV10": -14.7, "HSE06+rVV10": -17.4, "rev-vdW-DF2": -15.4, "RPBE": -17.0, "spread_in_decades": 2.7}, "at_400_C": {"r²SCAN+rVV10": -2.3, "HSE06+rVV10": -3.8, "rev-vdW-DF2": -2.7, "RPBE": -3.6, "spread_in_decades": 1.5}}, "landing_from_above": {"height_A": 1.99, "nearest_neighbours_A": {"N": [2.0]}, "guest_hirshfeld_moment_muB": 0.0, "guest_bader_charge_e": -0.1, "largest_move_of_a_sheet_atom_A": 0.16, "cell_moment_muB": {"r²SCAN+rVV10": 0.0, "HSE06+rVV10": 0.0, "rev-vdW-DF2": 0.0, "RPBE": 0.0}, "highest_filled_and_lowest_empty_level_from_the_upper_vacuum_eV": {"r²SCAN+rVV10": [-5.42, -3.26], "HSE06+rVV10": [-5.83, -2.87]}}, "top_of_the_path": {"height_A": -1.14, "nearest_neighbours_A": {"B": [1.94, 2.15], "O": [1.99]}, "guest_hirshfeld_moment_muB": 0.0, "guest_bader_charge_e": -0.04, "sheet_bonds_opened": ["B–O from 1.37 to 2.35 Å"], "largest_move_of_a_sheet_atom_A": 1.0, "cell_moment_muB": {"r²SCAN+rVV10": 0.0, "HSE06+rVV10": 0.0, "rev-vdW-DF2": 0.0, "RPBE": 0.0}, "highest_filled_and_lowest_empty_level_from_the_upper_vacuum_eV": {"r²SCAN+rVV10": [-5.02, -3.56], "HSE06+rVV10": [-5.71, -3.2]}, "energy_of_bending_the_sheet_alone_eV": 5.25}, "path": {"about": "From above to below, in r²SCAN+rVV10. Energies count from the landing from above, and the images' include the smearing's entropy.", "steps": [{"minimum_eV": 0.0, "height_A": 1.99, "nearest_neighbours_A": {"N": [2.0]}}, {"hop": "climbed", "top_eV": 1.85, "images_height_A": [1.99, 2.02, 2.0, 2.09, 2.09, 1.88, 1.43, 0.67, 0.57], "images_eV": [0.0, 0.6, 0.79, 0.84, 1.85, 1.69, 1.56, 0.6, 0.57], "images_cell_moment_muB": [0, 0, 0, 0, 0, 0, 0, 0, 0]}, {"minimum_eV": 0.57, "height_A": 0.57, "nearest_neighbours_A": {"B": [1.94, 2.24], "O": [1.96, 2.12]}}, {"hop": "climbed", "top_eV": 2.05, "images_height_A": [0.57, 0.46, 0.03, -1.14, -1.63, -1.92, -1.96], "images_eV": [0.57, 0.66, 1.13, 2.05, 1.25, 0.8, 0.74], "images_cell_moment_muB": [0, 0, 0, 0, 0, 0, 0]}, {"minimum_eV": 0.74, "height_A": -1.96, "nearest_neighbours_A": {"O": [2.0], "B": [2.37, 2.37]}}, {"hop": "climbed", "top_eV": 0.95, "images_height_A": [-1.96, -2.09, -2.06, -1.98, -1.99], "images_eV": [0.74, 0.95, 0.61, 0.04, 0.0], "images_cell_moment_muB": [0.0, 0.0, 0.0, 0.0, 0.0]}, {"minimum_eV": 0.0, "height_A": -1.99, "nearest_neighbours_A": {"N": [2.0]}}], "crosses_this_far_from_the_axis_A": 0.7}, "structures": {"about": "Cartesian positions in Å, from r²SCAN+rVV10, of the guest and of 24 of the sheet's atoms about its way.", "cell": [[14.996, 0.0, 0.0], [-7.498, 12.987, 0.0], [0.0, 0.0, 14.0]], "empty": ["O 1.34 -0.77 0.00", "B -1.22 2.17 0.00", "O 0.00 1.54 0.00", "N -1.25 3.62 0.00", "B 1.27 -2.14 0.00", "N 2.51 -2.89 0.00", "B 2.49 -0.03 0.00", "N 3.76 -0.73 0.00", "B 1.22 2.17 0.00", "N 2.46 1.42 0.00", "N 1.25 3.62 0.00", "B 3.76 -2.17 0.00", "B -5.00 0.00 0.00", "N -3.76 -0.73 0.00", "B -2.50 -4.33 0.00", "B -3.76 -2.17 0.00", "N -2.51 -2.89 0.00", "B -2.49 -0.03 0.00", "O -1.34 -0.77 0.00", "B -3.72 2.15 0.00", "N -2.46 1.42 0.00", "B 0.00 -4.30 0.00", "B -1.27 -2.14 0.00", "N 0.00 -2.84 0.00"], "landing_from_above": ["Pt 0.00 -2.83 2.09", "O 1.35 -0.76 0.05", "B -1.22 2.17 -0.03", "O 0.00 1.54 -0.03", "N -1.25 3.62 -0.03", "B 1.31 -2.12 0.15", "N 2.52 -2.89 0.05", "B 2.50 -0.02 0.02", "N 3.76 -0.72 0.01", "B 1.22 2.17 -0.02", "N 2.46 1.42 -0.01", "N 1.25 3.62 -0.03", "B 3.77 -2.17 0.01", "B -5.00 0.00 -0.01", "N -3.76 -0.72 0.01", "B -2.51 -4.33 0.03", "B -3.77 -2.17 0.01", "N -2.52 -2.89 0.04", "B -2.50 -0.02 0.01", "O -1.35 -0.76 0.04", "B -3.73 2.15 -0.02", "N -2.46 1.42 -0.02", "B 0.00 -4.33 0.15", "B -1.31 -2.12 0.15", "N 0.00 -2.83 0.10"], "top_of_the_path": ["Pt -0.77 -0.58 -0.94", "O 1.35 -0.84 0.01", "B -1.27 2.26 -0.48", "O -0.02 1.65 -0.66", "N -1.27 3.66 -0.23", "B 1.29 -2.23 0.28", "N 2.54 -2.92 0.28", "B 2.49 -0.05 -0.06", "N 3.75 -0.74 0.04", "B 1.21 2.20 -0.34", "N 2.43 1.40 -0.21", "N 1.24 3.63 -0.17", "B 3.77 -2.18 0.15", "B -5.00 0.01 -0.26", "N -3.75 -0.71 -0.37", "B -2.50 -4.32 0.19", "B -3.72 -2.15 -0.07", "N -2.50 -2.89 0.20", "B -2.58 0.07 -0.66", "O -1.21 -0.91 0.98", "B -3.77 2.20 -0.32", "N -2.52 1.52 -0.55", "B 0.02 -4.35 0.35", "B -1.23 -2.18 0.43", "N 0.05 -2.93 0.43"]}, "run_times": ["relaxation with r²SCAN+rVV10 in our DFT code (2 atoms): 4 s on 8 vCPUs (AMD EPYC).", "starting structures, relaxed by the learned potential PET-MAD-S 1.6 (71 atoms): 59 s on 4 vCPUs (AMD EPYC).", "r²SCAN+rVV10 relaxations in our DFT code, with searches for lower electronic states, 9 runs (71 to 72 atoms): 30 to 413 s each on 16 vCPUs (AMD EPYC).", "a search for resting places and paths, by the learned potential PET-MAD-S 1.6 (72 atoms): 1,868 s on 8 vCPUs (AMD EPYC).", "r²SCAN+rVV10 climbing elastic band in our DFT code, with a search for lower electronic states at its top, 4 runs (72 atoms): 435 to 876 s each on 16 vCPUs (AMD EPYC).", "single points in our DFT code, with searches for lower electronic states, by r²SCAN+rVV10, rev-vdW-DF2, RPBE, 4 runs (1 to 72 atoms): 81 to 229 s each on 16 vCPUs (AMD EPYC).", "HSE06+rVV10 single point in our DFT code, started from r²SCAN+rVV10's, with searches for lower electronic states, 4 runs (1 to 72 atoms): 23 to 45 s each on one H200.", "single points in our DFT code, with searches for lower electronic states, by r²SCAN+rVV10 (71 atoms): 103 s on 16 vCPUs (AMD EPYC).", "r²SCAN+rVV10 relaxation of the solid metal in our DFT code (1 atoms): 10 s on 8 vCPUs (AMD EPYC)."]}